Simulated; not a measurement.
{"property": "formation energy and charge levels of a defect in a 2D semiconductor or insulator", "host": "monolayer PtS₂ (1T)", "formula": "PtS2", "defect": "an interstitial of Ti inside the layer", "symbol": "Ti_i", "series": ["Interstitials in monolayer PtS₂, with what is put in changing", "Monolayers with Ti as an interstitial, with the host changing"], "method": "Plane-wave PAW DFT in our DFT code, on a free-standing monolayer that repeats only in its plane, with no symmetry and no vibrations. r²SCAN+rVV10 made 102 rough relaxations in a cell of 36 sites at one k-point, from different sites, remade bonds, random moves and net spins, and from the lowest neutral shapes among 120 relaxations in a learned potential. The search had no starts from the learned potential PET-MAD. In 3,051 other cases its starts gave a neutral form over 0.1 eV (4% of a typical gap) below the other first starts' in 1.0%, and such a form of another defect in 2.4%. That test covered only neutral states. r²SCAN+rVV10 relaxed the lowest few at each charge in the main cell of 75 sites at Γ, and HSE06, which has no dispersion here, relaxed the lowest few of those, and each charge's shape at the next. r²SCAN+rVV10 also tried HSE06's lowest. rev-vdW-DF2 relaxed only r²SCAN+rVV10's lowest, or failing that HSE06's. Each of these three functionals has its own lattice, which is held. Forces were brought under 0.025 eV/Å. The charges from −2 to +2 were tried. The screened hybrid is a single point on HSE06's structure. It is r²SCAN with a share of exact exchange that follows the sheet's calculated screening, from 7% at short range to 100% at long range. Spin–orbit coupling is only in the values that name it, which are single points with any moment along the normal. Each listed charge's lowest state in the main cell was tested by our DFT code's search for lower electronic states. A charged cell is corrected to a lone defect by our own form of the dielectric-slab correction (after Komsa and others, Phys. Rev. X 4, 031044), with r²SCAN+rVV10's static polarisabilities and the far atoms' potentials.", "lab_check_and_known_error": "This kind missed its lab check for levels, sites and ionisation energies, and passed it for the type of doping. The levels were measured by tunnelling in Mo and W dichalcogenides on substrates, while these sheets are free, and are themselves uncertain by 0.1 to 0.35 eV. With spin–orbit shifts added, HSE06's one-electron levels missed 21 measured depths by 0.30 eV on average (14% of the gap, against a mark of 10%), mostly by being shallower, and ordered 87% of clearly different pairs rightly. Its charge transition levels missed 12 by 0.29 eV (15%), the screened hybrid's by 0.27 (14%), and both ordered only 55% rightly. HSE06 had the measured type of doping in 24 of 26 cases, and the site, shape or spin in 10 of 14, some of them measured on thicker crystals, and two hosts' ionisation energies missed by 3% on average. Before doubtful measurements were set aside those were 25 of 29, 10 of 15 and, for three hosts, 6%. No formation energy was checked against a measurement. In r²SCAN+rVV10, and mostly in Mo and W dichalcogenides, a cell about twice as large moved formation energies and levels by 0.02 eV on average (under 1% of the mean energy or gap), though a shallow carrier's can move by 0.2. In that functional VASP repeated 49 formation energies to 0.02 eV on average (0.7% of their mean size), and 99 levels to under 0.01 eV (0.3% of the gap). In 59 cases from across this kind, a search with three times the starts found an HSE06 state that was over 0.1 eV lower (4% of a typical gap) at 10 of 195 charges, by up to 0.85 eV, though at none in a Mo or W dichalcogenide.", "definitions": "A defect counts as named while its guests stay near their sites and no other atom leaves its own by most of a bond. Other defects of the same atoms, such as swaps, weren't searched in full. Charge transition levels are thermodynamic, between the lowest shapes and spins found at each charge, and include the weakly screened energy of charging a sheet in vacuum. Of the band gaps, only the screened hybrid's and G₀W₀'s have that energy too, so a level just beyond another method's edge (a negative depth) can be inside a free sheet's gap. The screened hybrid's depths can be a few tenths of an eV too large, as its gap is mostly wider than G₀W₀'s and lacks spin–orbit coupling. A substrate or a dielectric would narrow the gap, and make donors and acceptors shallower. A carrier spreads over the cell if its mean weight on the outer half of the atoms is over 60% of that on all. A charge that is only such a carrier isn't counted, and a method that doesn't hold a charge has no value for its levels. A defect that is positive at mid-gap acts as a donor, and one that is negative as an acceptor, while a neutral one may still be a deep trap. There two charges are given where a level lies within 0.1 eV, and a neutral defect's spread carrier counts as given up. The screening length is 2π times the in-plane polarisability. One-electron levels are Kohn–Sham eigenvalues above that method's valence band, aligned by the far atoms with no charge correction. They're among the ten bands on either side of the last filled one, less those that spread over the cell. Without spin or spin–orbit coupling each holds two electrons. HSE06's solid reservoirs have r²SCAN+rVV10's cells, which are scaled to its own minimum unless they hold layers, chains or molecules. In a limit that is rich in one of the host's elements, the monolayer sets the other's, and no further compound is considered. A method in which the monolayer is unstable against its elements has no such limits. Heights count from the bent sheet, and nearest atoms are in Å from the defect's middle, with z along the normal. Moments are Hirshfeld's. A small v is a vacancy.", "notes": ["HSE06 suits metals poorly, so its formation energies that rest on metallic Pt are less sure, though the levels don't rest on that. In HSE06, r²SCAN+rVV10 and rev-vdW-DF2 that metal has a cohesion of about 4.9, 6.1 and 5.9 eV an atom.", "In HSE06 and r²SCAN+rVV10 neutral Ti_i is metastable, since the same atoms are lower as another defect, which is described at the end. No barrier between them was calculated, and no other neutral value is of that form.", "Ti_i(+2) is counted, in r²SCAN+rVV10 and the runs that start from it, with another shape. There: One Pt lies 1.55 Å along the normal and 0.26 Å sideways from a site of Pt, with 3 S at 2.27 (×2) and 2.32 Å and 1 Ti at 2.37 Å. From it, that site's other neighbours are 3 S at 3.57 and 3.82 (×2) Å. One Ti lies 0.80 Å along the normal from a site of Pt, with 4 S at 2.30 (×3) and 3.01 Å and 1 Pt at 2.37 Å.", "Ti_i(-1) is counted, in r²SCAN+rVV10 and the runs that start from it, with another shape. There: One Pt lies 1.63 Å along the normal and 0.06 Å sideways from a site of Pt, with 3 S at 2.29 and 2.33 (×2) Å and 1 Ti at 2.31 Å. From it, that site's other neighbours are 3 S at 3.65, 3.70 and 3.92 Å. One Ti lies 0.68 Å along the normal and 0.12 Å sideways from a site of Pt, with 3 Pt at 2.31 and 3.49 (×2) Å and 5 S at 2.33 (×3), 3.05 and 3.09 Å.", "Ti_i(-1) fits the model of its charge poorly, so its correction is less sure.", "Ti_i(-2) fits the model of its charge poorly, so its correction is less sure."], "host_values": {"lattice_constants_Å": {"r²SCAN+rVV10": [3.524], "rev-vdW-DF2": [3.551]}, "band_gap_eV": {"r²SCAN+rVV10": 2.06, "rev-vdW-DF2": 1.76, "r²SCAN+rVV10 with spin–orbit coupling": 2.02}, "valence_band_from_the_vacuum_eV": {"r²SCAN+rVV10": -6.68, "rev-vdW-DF2": -6.56, "r²SCAN+rVV10 with spin–orbit coupling": -6.6}, "static_screening_length_in_r²SCAN+rVV10_Å": 37.1, "carriers_trapped_by_the_perfect_sheet": {"about": "In the same cells and methods, the sheet with no defect was searched for a pair of holes or of electrons that traps itself, from joined atoms and broken bonds, and in HSE06 for a single carrier, from a few distortions. A positive depth means that they are lower trapped than in the band, and a negative one that the state is metastable. No barrier to trapping was calculated, and none of this was checked against a measurement.", "states": [{"carriers": "an electron", "transition": "(0/-1)"}, {"carriers": "a hole", "transition": "(+1/0)"}]}, "formation_energy_eV_per_formula_unit": {"r²SCAN+rVV10": -1.1, "rev-vdW-DF2": -0.99}}, "formation_energy_when_neutral_eV": {"caution": "Some of these results are doubtful; see the notes after them.", "from hcp Ti": {"r²SCAN+rVV10": -1.04, "rev-vdW-DF2": -0.9}, "notes_on_the_results": {"caution": ["At the charge 0 the same atoms were 0.3 eV lower as another defect, in HSE06, which isn't counted."]}}, "energy_released_as_the_free_neutral_atom_joins_the_sheet_eV": {"r²SCAN+rVV10": 5.91, "rev-vdW-DF2": 6.31}, "agreement_of_the_methods": "HSE06, r²SCAN+rVV10 and rev-vdW-DF2 agree on the sign of the formation energy from the elements, and span 0.14 eV, or 13% of the largest. HSE06, screened hybrid, r²SCAN+rVV10 and rev-vdW-DF2 agree on its charge at mid-gap. From the vacuum, the 4 functionals' (+2/+1) levels span 0.12 eV, or 4% of HSE06's gap. From the vacuum, the 4 functionals' (+1/0) levels span 0.08 eV, or 3% of HSE06's gap. From the vacuum, the 4 functionals' (0/-1) levels span 0.61 eV, or 23% of HSE06's gap. From the vacuum, the 2 functionals' (-1/-2) levels span 0.13 eV, or 5% of HSE06's gap.", "states": [{"charge": 2, "method": "HSE06", "net_spin_μB": 0, "structure": "One Pt lies 1.48 Å along the normal and 0.84 Å sideways from a site of Pt, with 3 S at 2.26 and 2.28 (×2) Å, 1 Ti at 2.56 Å and 2 Pt at 3.22 Å. From it, that site's other neighbours are 3 S at 3.10 and 4.14 (×2) Å. One Ti lies 0.43 Å along the normal and 0.76 Å sideways from a site of Pt, with 4 S at 2.27 (×3) and 2.50 Å and 3 Pt at 2.56 and 2.93 (×2) Å. The sheet bends by 0.2 Å across the cell.", "Bader_charges_e": ["Pt +0.18", "Ti +1.81"], "charge_correction_eV": 3.3, "nearest_atoms": ["Pt 0.69 0.40 1.67", "Ti -0.69 -0.40 -0.33", "S 1.47 0.85 -0.40", "S -1.98 -1.14 1.37", "S 0.00 -2.26 -1.42", "S -1.96 1.13 -1.42", "S -0.16 2.51 1.69", "S 2.09 -1.40 1.69", "Pt -1.81 -3.10 -0.04", "Pt -3.58 -0.02 -0.04", "Pt 3.55 -0.09 0.27", "Pt 1.70 3.12 0.27", "S 3.55 2.05 1.47", "S -3.58 -2.07 -1.28", "Pt -1.82 3.08 0.06", "Pt 1.75 -3.11 0.06"], "next_states_found": [{"net_spin_μB": 0, "structure": "One Pt lies 1.57 Å along the normal and 0.30 Å sideways from a site of Pt, with 3 S at 2.27 (×2) and 2.32 Å and 1 Ti at 2.38 Å. From it, that site's other neighbours are 3 S at 3.51 and 3.85 (×2) Å. One Ti lies 0.79 Å along the normal from a site of Pt, with 4 S at 2.29 (×3) and 2.92 Å and 3 Pt at 2.38 and 3.52 (×2) Å."}, {"net_spin_μB": 2, "structure": "One Pt lies 1.90 Å along the normal from a site of Pt, with 3 S at 2.32 Å and 1 Ti at 2.44 Å. From it, that site's other neighbours are 3 S at 3.92 (×2) and 3.95 Å. One Ti lies 0.54 Å along the normal from a site of Pt, with 6 S at 2.29 (×3), 2.99, 3.01 and 3.05 Å and 4 Pt at 2.44 and 3.54 (×3) Å."}]}, {"charge": 1, "method": "HSE06", "net_spin_μB": 1, "structure": "One Pt lies 1.72 Å along the normal and 0.41 Å sideways from a site of Pt, with 3 S at 2.29 (×2) and 2.47 Å and 1 Ti at 2.40 Å. From it, that site's other neighbours are 3 S at 3.35 and 4.04 (×2) Å. One Ti lies 0.56 Å along the normal and 0.28 Å sideways from a site of Pt, with 4 S at 2.30 (×2), 2.39 and 2.50 Å and 3 Pt at 2.40 and 3.29 (×2) Å.", "largest_moments_μB": ["Pt 0.47", "S 0.11", "Ti 0.06"], "Bader_charges_e": ["Pt +0.06", "Ti +1.87"], "charge_correction_eV": 0.82, "nearest_atoms": ["Pt 0.00 0.35 -1.75", "Ti 0.00 -0.35 0.55", "S 2.17 1.05 -1.56", "S -2.17 1.05 -1.56", "S 1.96 -1.11 1.47", "S -1.96 -1.11 1.46", "S 0.00 1.95 1.19", "S 0.00 -2.07 -1.26", "Pt 1.78 -3.07 0.05", "Pt -1.78 -3.07 0.05", "Pt -1.79 2.95 -0.10", "Pt 1.79 2.95 -0.10", "Pt -3.59 -0.06 -0.01", "Pt 3.59 -0.06 -0.01", "S 0.00 3.97 -1.31"], "next_states_found": [{"net_spin_μB": 1, "structure": "One Pt lies 2.08 Å along the normal and 0.56 Å sideways from a site of Pt, with 3 S at 2.23 (×2) and 2.87 Å and 1 Ti at 2.56 Å. From it, that site's other neighbours are 3 S at 3.48 and 4.31 (×2) Å. One Ti lies 0.26 Å along the normal and 0.42 Å sideways from a site of Pt, with 6 S at 2.30 (×2), 2.35, 2.51 and 3.14 (×2) Å and 3 Pt at 2.56 and 3.18 (×2) Å."}, {"net_spin_μB": 1, "structure": "One Pt lies 1.54 Å along the normal and 0.90 Å sideways from a site of Pt, with 3 S at 2.27 (×2) and 2.58 Å, 1 Ti at 2.43 Å and 2 Pt at 3.20 Å. From it, that site's other neighbours are 3 S at 3.21 and 4.09 (×2) Å. One Ti lies 0.27 Å along the normal and 0.67 Å sideways from a site of Pt, with 4 S at 2.28 (×3) and 2.57 Å and 3 Pt at 2.43 and 3.00 (×2) Å. The sheet bends by 0.2 Å across the cell."}]}, {"charge": 0, "method": "HSE06", "net_spin_μB": 0, "structure": "One Pt lies 1.59 Å along the normal from a site of Pt, with 1 Ti at 2.23 Å and 3 S at 2.35 Å. From it, that site's other neighbours are 3 S at 3.70 Å. One Ti lies 0.63 Å along the normal from a site of Pt, with 1 Pt at 2.23 Å and 6 S at 2.32 (×3) and 3.13 (×3) Å.", "Bader_charges_e": ["Pt -0.13", "Ti +1.85"], "nearest_atoms": ["Pt 0.00 0.00 -1.61", "Ti 0.00 0.00 0.62", "S 1.90 -1.10 1.37", "S 0.00 2.19 1.37", "S -1.90 -1.10 1.37", "S -2.03 1.17 -1.45", "S 2.03 1.18 -1.45", "S 0.00 -2.35 -1.45", "Pt -1.79 3.06 -0.01", "Pt 1.76 -3.08 -0.01", "Pt 1.78 3.06 -0.01", "Pt -1.76 -3.08 -0.01", "Pt 3.54 0.01 -0.01", "Pt -3.55 0.01 -0.01"], "next_states_found": [{"net_spin_μB": 2, "structure": "One Pt lies 1.69 Å along the normal and 0.34 Å sideways from a site of Pt, with 3 S at 2.28 (×2) and 2.43 Å and 1 Ti at 2.42 Å. From it, that site's other neighbours are 3 S at 3.48, 3.99 and 4.06 Å. One Ti lies 0.67 Å along the normal and 0.14 Å sideways from a site of Pt, with 4 S at 2.37 (×2), 2.38 and 2.71 Å and 3 Pt at 2.42, 3.43 and 3.47 Å."}]}, {"charge": -1, "method": "HSE06", "net_spin_μB": 1, "structure": "One Pt lies 1.69 Å along the normal and 0.65 Å sideways from a site of Pt, with 4 S at 2.28 (×2), 2.42 and 2.56 Å and 1 Ti at 2.58 Å. From it, that site's other neighbours are 3 S at 3.20 and 4.20 (×2) Å. One S lies 0.39 Å outwards and 1.00 Å sideways from a site of S, with 3 Pt at 2.39 (×2) and 2.42 Å. From it, that site's other neighbours are 1 Pt at 3.37 Å. One Ti lies 0.63 Å along the normal and 0.39 Å sideways from a site of Pt, with 4 S at 2.32 (×2) and 2.41 (×2) Å and 3 Pt at 2.58 and 3.22 (×2) Å. Those two sites are 4.25 Å apart. Of the host's atoms, these have drawn apart: Pt–S from 2.38 to 2.97 Å. The sheet bends by 0.2 Å across the cell.", "largest_moments_μB": ["Ti 0.59", "Pt 0.11", "S 0.06"], "Bader_charges_e": ["Pt +0.12", "S -0.26", "Ti +1.76"], "charge_correction_eV": 0.8, "nearest_atoms": ["Pt -1.04 -0.60 1.78", "S 1.06 0.61 1.75", "Ti -1.94 -1.12 -0.58", "Pt 3.61 2.08 0.13", "S 0.09 0.05 -1.15", "S -1.85 1.53 1.63", "S 0.40 -2.37 1.63", "S -3.22 -1.86 1.32", "S -1.55 -3.23 -1.46", "S -3.57 0.27 -1.46", "Pt 1.80 -1.06 0.21", "Pt -0.01 2.09 0.21", "S 3.51 0.08 -1.00", "S 1.82 3.00 -1.00", "Pt -3.31 -3.97 -0.01", "Pt -5.10 -0.88 -0.01", "S 5.45 1.16 1.20", "S 3.73 4.14 1.20", "S 0.13 4.16 1.33", "S 3.67 -1.97 1.33", "Pt 0.17 -4.07 0.01", "Pt -3.43 2.18 0.01"], "next_states_found": [{"net_spin_μB": 3, "structure": "One Pt lies 1.69 Å along the normal and 0.31 Å sideways from a site of Pt, with 3 S at 2.27 (×2) and 2.39 Å and 1 Ti at 2.49 Å. From it, that site's other neighbours are 3 S at 3.54 and 4.00 (×2) Å. One Ti lies 0.76 Å along the normal and 0.11 Å sideways from a site of Pt, with 4 S at 2.34 (×2), 2.38 and 2.79 Å and 3 Pt at 2.49 and 3.48 (×2) Å."}]}, {"charge": -2, "method": "HSE06", "net_spin_μB": 0, "structure": "One Pt lies 1.73 Å along the normal and 0.67 Å sideways from a site of Pt, with 4 S at 2.28 (×2), 2.47 and 2.54 Å, 1 Ti at 2.60 Å and 2 Pt at 3.26 Å. From it, that site's other neighbours are 3 S at 3.12 and 4.24 (×2) Å. One S lies 0.43 Å outwards and 0.93 Å sideways from a site of S, with 3 Pt at 2.39 (×2) and 2.47 Å. From it, that site's other neighbours are 1 Pt at 3.34 Å. One Ti lies 0.54 Å along the normal and 0.50 Å sideways from a site of Pt, with 4 S at 2.29 (×3) and 2.46 Å and 3 Pt at 2.60 and 3.13 (×2) Å. Those two sites are 4.25 Å apart. Of the host's atoms, these have drawn apart: Pt–S from 2.38 to 2.98 Å. The sheet bends by 0.2 Å across the cell.", "Bader_charges_e": ["Pt +0.06", "S -0.32", "Ti +1.78"], "charge_correction_eV": 3.16, "nearest_atoms": ["Pt -0.37 -0.22 1.86", "S 1.76 1.02 1.83", "Ti -1.39 -0.80 -0.45", "S 0.68 0.39 -1.01", "Pt 4.26 2.46 0.15", "S -1.21 1.89 1.69", "S 1.04 -2.00 1.69", "S -2.53 -1.46 1.40", "S -0.92 -2.82 -1.43", "S -2.90 0.61 -1.43", "Pt 2.44 -0.68 0.29", "Pt 0.63 2.45 0.29", "S 4.13 0.45 -0.96", "S 2.45 3.36 -0.96", "Pt -4.48 -0.52 -0.01", "Pt -2.68 -3.62 -0.01", "S 6.10 1.53 1.21", "S 4.38 4.51 1.21", "S 0.77 4.55 1.37", "S 4.33 -1.60 1.37", "S -4.43 -2.56 -1.20", "Pt -2.80 2.54 0.05", "Pt 0.81 -3.69 0.05"]}], "lowest_neutral_shapes_of_the_search": [{"method": "r²SCAN+rVV10, roughly, in the small cell", "above_the_lowest_eV": 0.0, "net_spin_μB": 0, "structure": "One Pt lies 2.01 Å along the normal and 0.41 Å sideways from a site of Pt, with 3 S at 2.18 and 2.42 (×2) Å and 1 Ti at 2.54 Å. From it, that site's other neighbours are 3 S at 3.71 (×2) and 4.61 Å. One Ti lies 0.33 Å along the normal and 0.48 Å sideways from a site of Pt, with 5 S at 2.29, 2.44 (×3) and 2.46 Å and 4 Pt at 2.54, 3.15 (×2) and 3.53 Å."}, {"method": "r²SCAN+rVV10, roughly, in the small cell", "above_the_lowest_eV": 0.05, "net_spin_μB": 0, "structure": "One Pt lies 1.59 Å along the normal from a site of Pt, with 1 Ti at 2.26 Å and 3 S at 2.33 Å. From it, that site's other neighbours are 3 S at 3.72 Å. One Ti lies 0.66 Å along the normal from a site of Pt, with 1 Pt at 2.26 Å and 6 S at 2.32 (×3), 3.13 and 3.16 (×2) Å."}, {"method": "r²SCAN+rVV10, roughly, in the small cell", "above_the_lowest_eV": 0.32, "net_spin_μB": 0, "structure": "One Pt lies 1.59 Å along the normal and 0.52 Å sideways from a site of Pt, with 4 S at 2.29 (×2), 2.41 and 2.44 Å, 1 Ti at 2.67 Å and 1 Pt at 3.26 Å. From it, that site's other neighbours are 3 S at 3.07 and 4.14 (×2) Å. One S lies 0.35 Å outwards and 1.11 Å sideways from a site of S, with 3 Pt at 2.38 (×2) and 2.44 Å. From it, that site's other neighbours are 1 Pt at 3.47 Å. One Ti lies 0.74 Å along the normal and 0.73 Å sideways from a site of Pt, with 5 S at 2.33 (×2), 2.37, 2.47 and 2.63 Å and 3 Pt at 2.67 and 2.95 (×2) Å. Those two sites are 4.25 Å apart. Of the host's atoms, these have drawn apart: Pt–S from 2.39 to 3.35 Å."}, {"method": "r²SCAN+rVV10, roughly, in the small cell", "above_the_lowest_eV": 0.44, "net_spin_μB": 2, "structure": "One Pt lies 1.68 Å along the normal and 0.31 Å sideways from a site of Pt, with 3 S at 2.28 (×2) and 2.41 Å and 1 Ti at 2.39 Å. From it, that site's other neighbours are 3 S at 3.50, 3.89 and 4.04 Å. One Ti lies 0.66 Å along the normal and 0.15 Å sideways from a site of Pt, with 4 S at 2.34 (×3) and 2.77 Å and 3 Pt at 2.39, 3.40 and 3.49 Å."}], "the_same_neutral_atoms_as_another_defect": {"lower_by_eV": {"r²SCAN+rVV10": 0.24}, "method": "HSE06", "net_spin_μB": 0, "structure": "One Pt lies 1.82 Å along the normal and 0.74 Å sideways from a site of Pt, with 2 S at 2.26 Å and 1 Ti at 2.38 Å. From it, that site's other neighbours are 4 S at 2.97, 3.26 and 4.15 (×2) Å. One Ti lies 0.28 Å along the normal and 0.33 Å sideways from a site of Pt, with 4 S at 2.32 (×2), 2.39 and 2.49 Å and 3 Pt at 2.38 and 3.25 (×2) Å."}, "run_times": ["r²SCAN+rVV10 single point in our DFT code (36 atoms): 13 s on 4 vCPUs (AMD EPYC).", "r²SCAN+rVV10 rough relaxations of the search, up to eight in turn, in our DFT code, 22 runs (37 atoms): 34 to 953 s each on 4 vCPUs (AMD EPYC 9755).", "relaxations with a learned potential, and not DFT (37 atoms): 6 s on one shared H100.", "r²SCAN+rVV10 single point in our DFT code, 6 runs (75 to 76 atoms): 23 to 122 s each on 16 vCPUs (AMD EPYC, AMD EPYC 9755).", "r²SCAN+rVV10 relaxation in our DFT code, 22 runs (76 atoms): 77 to 560 s each on 16 vCPUs (AMD EPYC 9755, Intel Xeon 6975P-C, Intel Xeon Platinum 8488C).", "HSE06 single point in our DFT code (75 atoms): 12 s on one H200.", "HSE06 relaxation in our DFT code, 26 runs (76 atoms): 13 to 26 s each on one H100.", "r²SCAN+rVV10 search for a lower electronic state in our DFT code, 7 runs (76 atoms): 176 to 351 s each on 16 vCPUs (AMD EPYC 9755).", "HSE06 search for a lower electronic state in our DFT code, 8 runs (76 atoms): 19 to 85 s each on one H100.", "screened hybrid single point in our DFT code (75 atoms): 20 s on one H200.", "screened hybrid single point with a search for a lower electronic state in our DFT code, 5 runs (76 atoms): 28 to 60 s each on one H100.", "rev-vdW-DF2 single point in our DFT code (75 atoms): 12 s on 16 vCPUs (AMD EPYC).", "rev-vdW-DF2 relaxation with a search for a lower electronic state in our DFT code, 5 runs (76 atoms): 54 to 156 s each on 16 vCPUs (AMD EPYC 9755).", "r²SCAN+rVV10 spin–orbit single point in our DFT code (75 atoms): 12 s on one H200.", "r²SCAN+rVV10 spin–orbit single point with a search for a lower electronic state in our DFT code, 4 runs (76 atoms): 20 to 26 s each on one H100."]}